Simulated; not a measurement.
{"formula": "CaHfS3", "space_group": "Pnma", "property": "elastic stiffness", "method": {"name": "r²SCAN, from the stresses under strains of about 1% with the atoms relaxed, at 0 K", "program": "dft", "known_error": "In our tests of r²SCAN on semiconductors and insulators without moments, the bulk modulus was typically 6% from the measured one (167 crystals), and the shear modulus 4%, mostly too high (57)."}, "notes": ["The constants are the independent ones, in Voigt's notation, with x along a and y in the plane of a and b.", "The first three moduli are a polycrystal's, as Hill's means of Reuss's and Voigt's bounds, and they give the sound speeds and the Debye temperature. The hydrostatic bulk modulus is a single crystal's, in the limit of zero pressure. The minimum conductivity is Cahill's estimate of what vibrations alone would carry in the same solid fully disordered, at high temperature, and isn't the crystal's.", "An elastically stable crystal can still have unstable vibrations.", "The values leave out spin–orbit coupling.", "The remaining notes are on the crystal's structure and ground state.", "The gap in r²SCAN is typically 20 to 30% too narrow, by our tests."], "structure": {"cell": {"a": 6.999, "b": 9.562, "c": 6.533}, "sites": [["Ca", "4c", 0.0908, 0.25, 0.4681], ["Hf", "4a", 0, 0, 0], ["S", "4c", 0.4672, 0.25, 0.622], ["S", "8d", 0.1911, 0.5616, 0.6841]], "relaxed_in": "r²SCAN", "starting_structure": "a calculated one from the Materials Project"}, "values": {"bulk_modulus_GPa": 78.2, "shear_modulus_GPa": 44.8, "young_modulus_GPa": 113, "poisson_ratio": 0.26, "elastically_stable": true, "elastic_constants_GPa": {"C11": 167, "C12": 40.3, "C13": 61.3, "C22": 158, "C23": 36.8, "C33": 113, "C44": 30.4, "C55": 52.7, "C66": 49.0}, "density_g_per_cm3": 4.78, "hydrostatic_bulk_modulus_GPa": 77.0, "bulk_modulus_bounds_GPa": [77.0, 79.4], "shear_modulus_bounds_GPa": [43.2, 46.4], "universal_anisotropy_index": 0.4, "bulk_over_shear_modulus": 1.75, "young_moduli_along_x_y_z_GPa": [131, 143, 87.1], "linear_compressibilities_along_x_y_z_per_TPa": [2.77, 4.24, 5.97], "longitudinal_sound_speed_km_per_s": 5.37, "transverse_sound_speed_km_per_s": 3.06, "mean_sound_speed_km_per_s": 3.4, "debye_temperature_K": 362, "minimum_lattice_thermal_conductivity_W_per_m_K": 0.82}, "ground_state": {"method": "r²SCAN", "program": "dft", "energy_above_hull_meV_per_atom": 30, "magnetic_order": "none"}, "run_times": {"this_property": ["r²SCAN relaxation in a fixed cell for the elastic constants, 3 runs (20 atoms, 54 k-points, 4 steps): 3 to 4 s each on one H100 GPU, summing to 11 s.", "r²SCAN relaxation in a fixed cell for the elastic constants, 4 runs (20 atoms, 54 k-points): from 5 s (1 step) to 22 s (4 steps) on 16 vCPUs (AMD EPYC), summing to 56 s.", "Together these used 15 vCPU-minutes and 11 s of an H100."]}}